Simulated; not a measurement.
{"material": "amorphous Bi₅₆Zr₂₇Zn₁₇ oxide", "family": "optical oxide films and glasses", "design": {"base": "Bi", "second": "Zn", "second_percent": 17, "third": "Zr", "third_percent": 27, "fourth": null, "fourth_percent": 0}, "nominal_atomic_percent": {"Bi": 21.96, "O": 60.78, "Zn": 6.67, "Zr": 10.59}, "method": "One cell of this glass, which learned potentials quenched from the melt and DFT then relaxed. One cell's values scatter about the glass's. Springs kept the hot anions from pairing. So fast a quench leaves more disorder than a real glass has, and the composition may really crystallise or unmix. VASP then calculated the cells in r²SCAN+rVV10 at one k-point, without spin. A cell counts as relaxed if no force is over 0.15 eV/Å. A learned potential proposes how the ions follow a strain or a field, and directions in which it slides are pinned. That can leave one cell's modulus a fifth too high. The moduli are Voigt's averages, an upper bound. Neighbours are counted within 1.32 times the cation's usual distance to its three nearest anions, and their means are over the cations. The mean bond length averages each kind of bond's median. The formation energy is from the elements' crystals and molecules, whose runs had their own cutoff and k-meshes, with no correction. The electrons' responses are plain r²SCAN's. ε∞ and the Born charges are from our DFT code, by perturbation theory on a 3×3×3 mesh, and the ions' part of κ from its r²SCAN+rVV10 forces at one k-point. For the charges and the ions' part, our DFT code first relaxed each cell's atoms and volume again, in r²SCAN+rVV10. ε∞, the other values and any relaxed structure shown are of the cells as VASP had relaxed them. The spectrum is VASP's, of independent electrons on a 2×2×2 mesh, with the empty bands raised by HSE06's shift. Tauc's line is fitted where α is 30,000 to 200,000 per cm, and no gap is given where it ends well below the cells' lowest transitions. The index is at 633 nm, from our DFT code's ε∞, with that spectrum's dispersion.", "check_against_measurements": {"summary": "Against measurements on dense films and bulk glasses of oxides and oxynitrides, this method's mean error, and its root-mean-square error in a change, were: density 1% low and 5% (45 cases); Young's modulus 18% low and 21% (29 cases); index 1% high and 3% (34 cases); dielectric constant κ 3% low and 37% (76 cases); Tauc gap 13% low and 23% (31 cases, and 1 with no value). Over amorphous materials of all sorts, they were 1% high and 2% for 50 bond lengths, and 1% high and 13% for 53 coordination numbers. No formation energy or thermal conductivity was compared. Those cases had ε∞, the Born charges and the forces from VASP, so the index and κ with our DFT code's haven't been compared with measurements.", "properties": {"density": {"bar": "met", "least_change_taken_as_resolved": "12%"}, "Young's modulus": {"bar": "missed, with an error in a change of 21% (23% among films), against a bar of 11% and 64% for predicting no change", "least_change_taken_as_resolved": "26%"}, "refractive index": {"bar": "missed, with an error in a change of 4.1% among films, against a bar of 3.5% and 19% for predicting no change", "least_change_taken_as_resolved": "7%"}, "dielectric constant κ": {"bar": "missed, with an error in a change of 37% (45% among films), against a bar of 15% and 90% for predicting no change", "least_change_taken_as_resolved": "57%"}, "Tauc gap": {"bar": "missed, with an error in a change of 23%, against a bar of 9% and 39% for predicting no change", "least_change_taken_as_resolved": "26%"}, "mean bond length": {"bar": "missed, with an error in a change of 2.7% among films, against a bar of 2% and 22% for predicting no change", "least_change_taken_as_resolved": "4%"}, "mean coordination number": {"bar": "missed, with an error in a change of 13% (15% among films), against a bar of 10% and 69% for predicting no change", "least_change_taken_as_resolved": "17%"}}}, "atoms_in_the_cell": {"Bi": 22, "O": 61, "Zn": 6, "Zr": 11}, "density_g_per_cm3": 7.516, "youngs_modulus_gpa": 68.784, "mean_coordination": 5.256, "mean_bond_length_angstrom": 2.2, "formation_energy_ev_per_atom": -2.091, "static_dielectric_constant": 30.796, "refractive_index": 2.347, "tauc_gap_ev": 3.284, "bulk_modulus_gpa": 53.326, "shear_modulus_gpa": 26.764, "electronic_dielectric_constant": 5.16, "hse06_gap_between_levels_at_gamma_ev": 3.556, "failures": [], "structure_from_the_learned_potential": {"cubic_cell_side_angstrom": 11.737, "positions_angstrom": {"Bi": [[11.636, 10.621, 7.905], [7.633, 8.698, 2.349], [8.817, 3.7, 4.319], [9.214, 11.715, 11.29], [10.672, 6.976, 8.312], [1.406, 5.185, 11.159], [1.453, 2.85, 8.185], [0.937, 0.884, 10.996], [1.186, 8.617, 4.476], [6.95, 1.737, 9.404], [7.355, 7.138, 6.138], [2.697, 8.462, 10.213], [5.715, 5.78, 0.96], [7.851, 10.301, 8.259], [6.686, 2.224, 1.051], [4.636, 4.496, 9.617], [4.121, 6.693, 3.893], [5.713, 10.2, 11.299], [5.358, 3.699, 6.213], [0.39, 4.541, 5.107], [7.161, 11.718, 4.649], [2.445, 0.178, 2.629]], "O": [[1.192, 0.761, 8.558], [5.407, 10.946, 5.741], [6.399, 3.615, 8.355], [0.651, 8.329, 9.492], [2.973, 10.776, 4.369], [9.953, 0.264, 8.706], [11.694, 9.2, 6.032], [4.265, 5.375, 7.269], [5.86, 2.771, 10.915], [3.341, 1.772, 7.226], [4.635, 2.332, 1.707], [5.312, 0.221, 9.125], [3.703, 8.261, 8.288], [7.506, 6.884, 0.537], [9.114, 5.679, 3.123], [9.736, 7.841, 10.061], [7.665, 9.634, 4.334], [5.864, 6.081, 10.191], [5.184, 7.76, 5.301], [10.867, 2.724, 3.653], [9.641, 9.378, 7.591], [2.53, 6.011, 9.493], [10.28, 7.036, 0.997], [3.268, 10.802, 7.145], [10.475, 0.77, 1.096], [5.935, 9.635, 1.556], [8.267, 11.227, 6.366], [6.993, 0.144, 11.384], [1.429, 2.054, 1.081], [7.109, 8.933, 10.333], [10.105, 4.762, 5.603], [10.416, 3.955, 0.706], [7.28, 4.701, 5.865], [10.973, 0.007, 6.179], [9.611, 11.448, 3.942], [2.868, 1.684, 10.424], [7.178, 4.304, 1.432], [2.688, 7.909, 5.917], [3.482, 4.549, 11.666], [11.71, 2.651, 6.72], [6.472, 8.878, 7.37], [0.348, 6.623, 4.323], [8.616, 2.087, 5.843], [10.586, 9.014, 3.511], [11.213, 5.365, 9.677], [9.334, 3.199, 8.455], [11.543, 9.843, 0.575], [8.687, 2.118, 10.997], [9.253, 7.775, 5.474], [1.336, 7.162, 0.163], [4.424, 4.624, 4.329], [2.678, 1.691, 4.055], [8.787, 10.311, 1.334], [8.311, 6.388, 8.165], [0.082, 2.67, 10.152], [5.902, 6.819, 2.829], [5.253, 1.755, 4.837], [2.611, 10.595, 10.084], [0.482, 11.592, 3.179], [8.668, 5.176, 10.741], [1.134, 5.429, 6.944]], "Zn": [[10.221, 6.99, 3.947], [11.28, 2.492, 1.753], [4.192, 2.85, 3.494], [8.117, 4.448, 7.661], [3.265, 2.664, 0.376], [11.119, 0.973, 4.426]], "Zr": [[9.97, 1.642, 7.176], [9.099, 5.464, 1.134], [3.755, 0.501, 5.58], [10.018, 3.7, 10.341], [7.744, 6.968, 10.166], [3.361, 0.252, 8.839], [2.708, 6.519, 7.479], [9.712, 9.828, 5.352], [11.314, 8.106, 11.458], [4.523, 9.217, 6.604], [10.584, 10.656, 2.257]]}}, "structure_relaxed_by_dft": {"cubic_cell_side_angstrom": 11.547, "positions_angstrom": {"Bi": [[0.048, 10.493, 7.827], [7.477, 8.485, 2.272], [8.524, 3.691, 4.168], [9.086, 11.424, 11.006], [10.178, 7.159, 7.517], [1.39, 5.059, 11.368], [1.433, 2.9, 8.083], [0.923, 0.855, 10.844], [1.242, 8.468, 4.42], [6.945, 1.796, 9.176], [7.147, 7.188, 5.609], [2.755, 8.347, 10.297], [5.419, 5.927, 0.803], [7.548, 10.125, 8.116], [6.725, 2.223, 1.005], [4.449, 4.368, 9.481], [3.99, 6.599, 3.727], [5.52, 10.173, 11.191], [5.11, 3.725, 6.157], [0.368, 4.337, 5.061], [7.044, 0.053, 4.626], [2.572, 0.046, 2.547]], "O": [[1.222, 0.775, 8.418], [5.388, 10.804, 5.881], [6.327, 3.625, 8.137], [0.993, 7.97, 9.144], [3.079, 10.456, 4.343], [9.908, 0.307, 8.577], [11.531, 8.973, 6.011], [3.87, 5.295, 7.305], [5.789, 2.683, 10.705], [3.45, 1.779, 7.177], [4.667, 1.916, 1.728], [5.332, 0.02, 8.978], [3.744, 8.098, 8.355], [7.376, 6.967, 0.434], [8.793, 5.726, 3.072], [9.463, 7.814, 9.715], [7.617, 9.304, 4.514], [5.684, 6.003, 10.042], [4.921, 7.636, 5.256], [10.731, 2.672, 3.612], [9.461, 9.248, 7.437], [2.505, 5.649, 9.609], [10.085, 6.984, 0.977], [3.069, 10.634, 7.092], [10.42, 0.695, 0.969], [5.741, 9.467, 1.638], [8.267, 11.217, 6.316], [6.91, 0.217, 11.297], [1.498, 1.949, 1.141], [6.837, 8.895, 10.095], [9.86, 4.675, 5.491], [10.065, 3.855, 0.776], [7.052, 4.671, 5.61], [10.896, 11.515, 6.017], [9.492, 11.224, 3.759], [2.883, 1.748, 10.231], [6.851, 4.418, 1.269], [2.526, 7.816, 6.062], [3.741, 4.426, 0.193], [11.496, 2.56, 6.588], [6.373, 8.595, 7.219], [0.467, 6.423, 4.188], [8.316, 2.078, 5.661], [10.495, 8.805, 3.432], [11.14, 5.504, 10.202], [9.234, 3.194, 8.257], [11.271, 9.591, 0.244], [8.595, 2.109, 10.743], [9.359, 7.554, 5.494], [1.387, 7.131, 0.277], [4.18, 4.532, 4.179], [2.684, 1.571, 4.003], [8.641, 10.098, 1.256], [8.095, 6.372, 7.815], [0.193, 2.778, 10.007], [5.911, 6.704, 2.937], [5.268, 1.733, 4.821], [2.578, 10.502, 10.098], [0.58, 11.202, 3.058], [8.465, 5.163, 10.457], [0.854, 5.339, 6.984]], "Zn": [[10.169, 6.818, 3.793], [11.093, 2.438, 1.717], [4.196, 2.756, 3.393], [8.046, 4.437, 7.337], [3.365, 2.541, 0.429], [11.056, 0.882, 4.226]], "Zr": [[9.734, 1.547, 6.971], [8.817, 5.462, 1.075], [3.733, 0.474, 5.548], [9.892, 3.755, 10.174], [7.561, 6.946, 9.842], [3.383, 0.292, 8.766], [2.316, 6.509, 7.674], [9.625, 9.725, 5.229], [11.071, 7.722, 10.987], [4.314, 9.008, 6.636], [10.503, 10.315, 2.043]]}}, "run_times": ["r²SCAN response to a field in our DFT code, 8 runs (99 to 102 atoms): 33 to 42 s each on one H100.", "r²SCAN+rVV10 relaxation in our DFT code, 4 runs (99 to 102 atoms): 115 to 326 s each on 8 vCPUs (AMD EPYC, Intel Xeon).", "r²SCAN+rVV10 force constants in our DFT code, along moves proposed by the learned potential PET-MAD-S 1.6, 4 runs (99 to 102 atoms): 174 to 239 s each on 8 vCPUs (AMD EPYC, Intel Xeon)."]}